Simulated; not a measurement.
{"material": "amorphous SiO₂/largely crystalline HfO₂ with an oxide layer of 75% Sc and 25% Ga", "family": "dipole layers between amorphous silica and largely crystalline hafnia", "design": {"dopant": "Ga", "codopant": "Sc", "share": 75}, "added_cations_1e14_per_cm2": {"Ga": 1.81, "Sc": 5.44}, "method": "Learned potentials made this structure. NEP89 quenched the two films, and PET-MAD relaxed them, and then, with every mass set to 25 u, melted the middle of the stack at 5000 K, held it at 3200 K for 4.5 ps, cooled it to 1400 K in 9 ps and then to 100 K, and relaxed it. r²SCAN at 500 eV (PAW, Γ point, dipole correction) then relaxed it for up to 12 steps, towards 0.12 eV/Å. Atoms tagged 0 stayed where the potentials put them, and those tagged 2 moved as one body. The undoped stacks' and crystalline oxides' values were calculated beforehand in the DFT code, with the same PAW files. A threshold shift is the vacuum step of a blank, which is the same stack with a layer of HfO₂, less this stack's.", "check_against_measurements": "This method missed its check: for six elements, differences between mean shifts were 0.32 V off, where 0.25 was allowed and predicting no change gives 0.44. That supports a large change's direction, and not its size. The other quantities are unchecked. No measured shift was compared for Ga. Measured with Sc alone, in other stacks: −0.05 V for a whole film of its oxide, with fixed charge taken out (Adachi et al., ECS Transactions 11(4), 157, 2007).", "limits": "There is no silicon channel, gate metal or fixed charge, and the layer was put at the interface by hand. The potentials have no explicit long-range electrostatics. PET-MAD's energies favour large dipoles more than r²SCAN's do, so it probably exaggerates differences between layers. The slab's free faces can set its gap. The melt's height is fixed by an assumed volume for each oxide, which the added thickness mostly repeats.", "note": "This is one small glass. Its step scatters from glass to glass by 0.6 to 1.2 V, depending on the layer, so only the mean of many is a prediction. A state's shares are as the DFT code divides it among the atoms, and another division would give other shares.", "zero_of_the_shifts": "The blank only adds HfO₂ to HfO₂, which should shift nothing, yet its vacuum step lies 0.26 ± 0.05 V from that of the stack with no layer, for an unknown cause. So the zero of these shifts is unsure by about that much, and those from the blank were mostly more negative than the measured ones. This layer's mean shift is negative from the blank and positive from the stack with no layer, so the calculation doesn't show which way it moves a threshold.", "threshold_shift_of_all_cells_V": {"mean": -0.206, "standard_error": 0.065, "cells": 125, "mean_from_the_stack_with_no_layer": 0.062}, "r2SCAN": {"vacuum_step_hafnia_less_silica_eV": -2.119, "slab_gap_eV": 4.161, "highest_filled_state_shares": {"O": 0.95, "Si": 0.03, "Hf": 0.0, "Sc": 0.01, "Ga": 0.0}, "lowest_empty_state_shares": {"O": 0.4, "Si": 0.0, "Hf": 0.51, "Sc": 0.08, "Ga": 0.01}, "threshold_shift_V": 0.843, "largest_force_left_eV_per_angstrom": 0.086, "dopants": {"Ga": {"effective_coordination_number": 4.22, "oxygen_bond_angstrom": 1.884, "share_of_its_oxygens_on_Si": 0.38, "share_of_its_oxygens_on_Hf": 0.62}, "Sc": {"effective_coordination_number": 4.94, "oxygen_bond_angstrom": 2.084, "share_of_its_oxygens_on_Si": 0.4, "share_of_its_oxygens_on_Hf": 0.6}}, "Si_O_Si_bridges": 43, "oxygens_on_one_Si": 11, "O_O_bonds": 0}, "structure_from_the_learned_potentials": {"cell_angstrom": [10.5, 10.5, 28.0], "elements": "O O O O O O Si O Si Si Si O O O O O Si Si Si O O O O O O Si Si Si O O O Si O O O O Si O O O O Si O O O O Si Si O O Si Si O O Si O O O O O Si Si Si Si O O O Si O O O Si O O Hf O O Hf Hf Hf O O O Hf O O O O Hf O O O Hf O O Hf O O O O Hf O Hf O O Hf O O O O O O Hf Hf Hf O Hf Hf O O O Hf Hf O Hf O O O Hf O Hf O O O O O O O O Hf Hf O O Hf O O O O O O O O Sc O Ga Ga Sc Sc O Sc Sc Sc O O", "tags": "01000110010010111010110110011101111010000110111101110000110000011010101022221112112112212212212122211122122221112211111112221112121121212122221111111111111111111111", "positions_angstrom": [[2.609, 7.785, 8.172], [6.545, 7.937, 11.677], [5.663, 5.964, 8.388], [4.306, 8.141, 6.223], [8.296, 1.01, 6.06], [8.925, 8.864, 11.381], [9.243, 1.888, 13.701], [8.242, 5.737, 7.384], [5.286, 4.387, 8.322], [9.046, 4.079, 11.35], [10.488, 8.053, 6.337], [6.395, 3.799, 7.313], [5.247, 0.526, 13.093], [2.153, 3.563, 5.603], [5.37, 3.848, 9.819], [1.361, 9.848, 9.136], [2.668, 3.694, 11.822], [8.825, 5.439, 5.897], [1.295, 8.245, 8.99], [3.838, 4.085, 7.66], [5.292, 0.784, 10.407], [4.155, 4.4, 11.842], [0.274, 1.742, 5.893], [7.527, 4.351, 10.913], [6.06, 5.478, 12.519], [6.728, 1.001, 6.39], [0.624, 3.317, 6.138], [6.634, 6.952, 12.956], [7.862, 7.067, 9.594], [9.98, 0.594, 10.644], [6.477, 1.127, 8.018], [5.939, 0.064, 9.113], [2.163, 4.406, 13.274], [7.128, 9.588, 9.631], [6.027, 2.733, 12.133], [6.797, 8.0, 7.407], [0.826, 3.453, 9.331], [1.538, 8.068, 5.819], [9.853, 0.628, 8.088], [2.889, 5.972, 6.148], [6.051, 10.086, 5.966], [2.061, 8.059, 11.924], [1.296, 1.907, 9.341], [4.785, 4.361, 5.243], [7.519, 0.562, 11.773], [1.896, 4.126, 10.41], [6.034, 1.185, 11.785], [0.387, 0.599, 9.316], [9.567, 6.902, 5.599], [9.874, 3.749, 9.986], [9.031, 10.458, 11.74], [7.616, 8.348, 10.537], [9.976, 4.324, 5.568], [4.895, 9.647, 8.288], [7.15, 6.618, 8.201], [6.222, 2.207, 5.406], [8.049, 7.117, 13.754], [1.272, 7.698, 10.518], [7.487, 4.775, 5.134], [0.604, 3.731, 7.692], [3.409, 4.463, 6.126], [5.507, 8.925, 6.969], [6.265, 3.812, 5.692], [5.903, 4.177, 11.359], [3.41, 7.189, 12.0], [0.049, 7.833, 7.989], [9.185, 2.816, 12.373], [2.859, 7.511, 6.588], [9.675, 5.355, 12.142], [9.984, 9.557, 5.988], [9.605, 0.33, 13.209], [9.77, 0.587, 6.481], [8.597, 3.471, 20.852], [1.604, 8.722, 20.859], [6.847, 10.135, 21.337], [3.347, 1.076, 22.866], [8.588, 1.721, 17.272], [3.214, 0.759, 16.599], [1.635, 3.164, 18.648], [5.099, 2.223, 22.44], [0.012, 4.581, 19.002], [2.283, 9.622, 12.214], [3.352, 8.767, 22.817], [10.016, 6.488, 13.694], [10.37, 2.097, 19.043], [1.6, 6.0, 21.049], [6.85, 6.326, 22.861], [10.123, 7.253, 18.648], [6.849, 4.885, 21.336], [1.6, 3.472, 20.854], [5.175, 7.205, 17.092], [5.102, 3.469, 20.853], [3.348, 10.135, 21.34], [6.819, 9.893, 19.147], [8.599, 8.72, 20.855], [6.873, 0.57, 17.435], [10.35, 6.326, 22.863], [5.098, 0.748, 21.051], [6.849, 1.077, 22.862], [5.467, 7.297, 14.014], [10.367, 5.732, 17.274], [1.758, 4.499, 16.993], [8.598, 2.223, 22.437], [3.35, 3.518, 22.811], [3.32, 7.281, 18.825], [1.601, 7.471, 22.441], [1.599, 0.75, 21.051], [10.348, 1.078, 22.864], [3.351, 6.324, 22.862], [3.297, 4.562, 19.163], [2.701, 2.109, 12.049], [5.094, 4.681, 17.191], [10.349, 10.136, 21.34], [3.349, 4.885, 21.335], [8.544, 8.445, 18.736], [10.115, 8.215, 15.089], [6.799, 5.888, 17.611], [3.346, 5.98, 17.272], [6.826, 7.322, 19.029], [1.606, 9.765, 17.029], [3.302, 9.653, 15.042], [5.1, 7.472, 22.437], [1.599, 2.222, 22.439], [10.348, 8.768, 22.815], [4.981, 8.546, 18.787], [3.265, 9.764, 19.249], [6.832, 4.611, 19.225], [8.599, 0.747, 21.049], [1.594, 8.562, 18.714], [5.097, 8.72, 20.852], [5.028, 3.366, 18.753], [6.647, 2.119, 18.728], [5.1, 5.997, 21.047], [3.594, 2.075, 18.249], [6.847, 8.768, 22.812], [5.497, 1.415, 16.115], [6.849, 3.519, 22.813], [4.939, 9.811, 17.235], [10.346, 3.519, 22.81], [10.349, 4.887, 21.336], [8.6, 7.472, 22.44], [8.6, 5.999, 21.049], [10.366, 9.79, 19.179], [8.595, 3.166, 18.702], [1.512, 7.128, 17.106], [8.534, 4.673, 17.319], [8.118, 7.182, 16.752], [1.196, 7.499, 13.239], [2.878, 1.815, 14.931], [0.012, 5.353, 15.222], [7.814, 1.844, 14.438], [10.427, 2.363, 14.667], [3.1, 0.604, 13.202], [3.255, 6.759, 15.319], [8.376, 8.578, 15.525], [6.342, 0.849, 14.581], [1.478, 3.397, 15.022], [10.326, 0.67, 17.601], [8.605, 9.729, 17.141], [3.912, 5.92, 13.29], [1.674, 8.269, 15.348], [4.91, 8.485, 15.494], [1.423, 1.849, 17.059], [6.806, 9.581, 15.204]]}, "structure_after_r2SCAN": {"cell_angstrom": [10.5, 10.5, 28.0], "elements": "O O O O O O Si O Si Si Si O O O O O Si Si Si O O O O O O Si Si Si O O O Si O O O O Si O O O O Si O O O O Si Si O O Si Si O O Si O O O O O Si Si Si Si O O O Si O O O Si O O Hf O O Hf Hf Hf O O O Hf O O O O Hf O O O Hf O O Hf O O O O Hf O Hf O O Hf O O O O O O Hf Hf Hf O Hf Hf O O O Hf Hf O Hf O O O Hf O Hf O O O O O O O O Hf Hf O O Hf O O O O O O O O Sc O Ga Ga Sc Sc O Sc Sc Sc O O", "tags": "01000110010010111010110110011101111010000110111101110000110000011010101022221112112112212212212122211122122221112211111112221112121121212122221111111111111111111111", "positions_angstrom": [[2.609, 7.785, 8.172], [6.442, 7.906, 11.631], [5.663, 5.964, 8.388], [4.306, 8.141, 6.223], [8.296, 1.01, 6.06], [8.831, 8.826, 11.458], [9.032, 1.902, 13.664], [8.242, 5.737, 7.384], [5.286, 4.387, 8.322], [8.903, 4.049, 11.261], [10.488, 8.053, 6.337], [6.395, 3.799, 7.313], [5.083, 0.452, 12.978], [2.153, 3.563, 5.603], [5.24, 3.81, 9.798], [1.354, 9.841, 9.155], [2.546, 3.671, 11.759], [8.825, 5.439, 5.897], [1.285, 8.243, 8.968], [3.838, 4.085, 7.66], [5.23, 0.786, 10.346], [4.037, 4.356, 11.817], [0.274, 1.742, 5.893], [7.386, 4.266, 10.813], [5.97, 5.422, 12.456], [6.728, 1.001, 6.39], [0.624, 3.317, 6.138], [6.464, 6.907, 12.893], [7.851, 7.053, 9.603], [9.904, 0.532, 10.63], [6.477, 1.127, 8.018], [5.936, 0.061, 9.096], [2.008, 4.376, 13.193], [7.115, 9.583, 9.638], [5.898, 2.697, 12.127], [6.797, 8.0, 7.407], [0.75, 3.441, 9.314], [1.538, 8.068, 5.819], [9.853, 0.628, 8.088], [2.889, 5.972, 6.148], [6.051, 10.086, 5.966], [1.941, 8.017, 11.845], [1.232, 1.902, 9.38], [4.785, 4.361, 5.243], [7.424, 0.548, 11.754], [1.792, 4.16, 10.374], [5.932, 1.159, 11.739], [0.354, 0.575, 9.335], [9.567, 6.902, 5.599], [9.779, 3.697, 9.941], [8.94, 10.44, 11.741], [7.56, 8.325, 10.54], [9.976, 4.324, 5.568], [4.895, 9.647, 8.288], [7.15, 6.618, 8.201], [6.222, 2.207, 5.406], [7.827, 7.08, 13.78], [1.167, 7.631, 10.457], [7.487, 4.775, 5.134], [0.604, 3.731, 7.692], [3.409, 4.463, 6.126], [5.507, 8.925, 6.969], [6.265, 3.812, 5.692], [5.779, 4.125, 11.326], [3.319, 7.198, 11.92], [0.049, 7.833, 7.989], [9.049, 2.833, 12.338], [2.859, 7.511, 6.588], [9.45, 5.384, 12.006], [9.984, 9.557, 5.988], [9.485, 0.362, 13.203], [9.77, 0.587, 6.481], [8.286, 3.3, 20.629], [1.293, 8.551, 20.636], [6.536, 9.964, 21.115], [3.036, 0.905, 22.644], [8.29, 1.588, 17.08], [2.926, 0.654, 16.443], [1.337, 3.064, 18.436], [4.788, 2.052, 22.217], [-0.296, 4.469, 18.77], [2.081, 9.587, 12.119], [3.042, 8.596, 22.595], [9.826, 6.508, 13.538], [10.068, 1.99, 18.835], [1.289, 5.829, 20.827], [6.539, 6.155, 22.639], [9.945, 7.15, 18.585], [6.538, 4.714, 21.113], [1.289, 3.301, 20.632], [4.986, 7.119, 16.885], [4.791, 3.298, 20.63], [3.037, 9.964, 21.118], [6.536, 9.722, 18.933], [8.288, 8.549, 20.633], [6.597, 0.43, 17.26], [10.039, 6.155, 22.641], [4.786, 0.577, 20.829], [6.538, 0.906, 22.639], [5.266, 7.237, 13.908], [10.02, 5.695, 17.09], [1.517, 4.399, 16.778], [8.287, 2.052, 22.214], [3.039, 3.347, 22.589], [3.05, 7.15, 18.574], [1.29, 7.3, 22.219], [1.288, 0.579, 20.828], [10.037, 0.907, 22.642], [3.04, 6.153, 22.64], [3.008, 4.425, 18.962], [2.564, 2.088, 11.956], [4.809, 4.588, 16.984], [10.038, 9.966, 21.117], [3.038, 4.714, 21.113], [8.315, 8.303, 18.545], [9.896, 8.243, 14.874], [6.547, 5.764, 17.42], [3.071, 5.864, 17.04], [6.588, 7.166, 18.841], [1.329, 9.659, 16.834], [3.051, 9.609, 14.857], [4.789, 7.301, 22.215], [1.288, 2.052, 22.217], [10.037, 8.597, 22.592], [4.71, 8.409, 18.574], [2.973, 9.614, 19.044], [6.526, 4.474, 19.0], [8.288, 0.576, 20.827], [1.296, 8.424, 18.502], [4.786, 8.549, 20.63], [4.74, 3.235, 18.529], [6.35, 1.975, 18.548], [4.789, 5.826, 20.824], [3.31, 1.949, 18.071], [6.536, 8.598, 22.589], [5.229, 1.324, 15.973], [6.538, 3.348, 22.591], [4.616, 9.712, 17.06], [10.035, 3.348, 22.588], [10.038, 4.716, 21.114], [8.289, 7.301, 22.218], [8.289, 5.828, 20.827], [10.073, 9.682, 18.973], [8.3, 3.031, 18.477], [1.208, 7.029, 16.885], [8.231, 4.531, 17.098], [8.093, 7.035, 16.694], [1.078, 7.414, 13.137], [2.628, 1.755, 14.794], [-0.252, 5.366, 15.051], [7.578, 1.813, 14.338], [10.141, 2.396, 14.698], [2.93, 0.556, 13.082], [3.041, 6.728, 15.16], [8.149, 8.464, 15.375], [6.13, 0.794, 14.468], [1.275, 3.348, 14.888], [10.045, 0.567, 17.393], [8.357, 9.606, 16.966], [3.735, 5.892, 13.21], [1.431, 8.232, 15.175], [4.648, 8.442, 15.334], [1.155, 1.73, 16.898], [6.566, 9.51, 15.123]]}, "run_times": ["melt and quench of 2 cells with the learned potential PET-MAD, 64 runs (164 atoms): 4,152 to 5,146 s each on 4 vCPUs (AMD EPYC).", "r²SCAN relaxation, 127 runs (164 atoms): 97 to 1,127 s each on 16 vCPUs (AMD EPYC, Intel Xeon).", "HSE06 single point, 4 runs (164 atoms): 407 to 981 s each on 16 vCPUs (AMD EPYC, Intel Xeon)."]}